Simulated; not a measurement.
{"formula": "NaYZn2F8", "space_group": "I422", "property": "relaxed structure and formation energy", "method": {"name": "r²SCAN", "program": "dft", "known_error": "On oxides and halides in our tests, it missed measured formation enthalpies by 0.07 eV per atom and volumes by 1% on average. Its competing phases and elements may have used any of our builds. Put on one zero, their energies agreed within 0.13 meV per atom in nine of ten, but about one magnetic run in fifty ended in another state."}, "notes": ["A learned potential took the relaxation's first steps, and DFT finished it. No distortion of lower symmetry was looked for, except any that an order of spins or orbitals brings, so the crystal may be unstable against one.", "The hull is built from a list of measured and predicted phases of these elements, in the same method. Most of those were relaxed by a learned potential and then loosely by DFT, which in a few left the potential's cell as it was.", "In our tests the cohesive energies of 22 transition metals missed by 0.4 eV per atom on average, and a compound carries its elements' errors in proportion.", "The formation energy is relative to bcc Na, hcp Y (ferromagnetic in r²SCAN, unlike the real metal; the moments lower that metal by about 40 meV per Y atom), hcp Zn and F₂ molecules.", "Our list of phases has no other structure of this formula, so none was compared.", "The gap of a halide in r²SCAN is typically 25 to 35% too narrow, by our tests."], "values": {"formation_energy_eV_per_atom": -3.249, "energy_above_hull_meV_per_atom": 52, "cohesive_energy_eV_per_atom": 4.51, "band_gap_eV": 5.36, "gap_is_direct": false, "least_direct_gap_eV": 5.62, "density_g_per_cm3": 4.45, "volume_Å3_per_atom": 12.26, "magnetic_order": "none", "dimensions_of_bonding": 3, "is_polar": false, "nearest_neighbours_Å": {"Zn–F": 1.96, "Y–F": 2.27, "Na–F": 2.37}, "neighbours": {"Na": "8 F at 2.37 Å", "Y": "8 F at 2.27 Å", "Zn": "8 F (4 at 1.96 and 4 at 2.66 Å) [ZnF₄ square, angles 84 to 96°]", "F": "2 Zn at 1.96 and 2.66 Å, 1 Y at 2.27 Å and 1 Na at 2.37 Å"}, "shortest_distances_of_other_pairs_Å": {"Na–Zn": 3.72, "Y–Zn": 3.72, "Na–Y": 3.76, "Zn–Zn": 3.76}, "lowest_mixture_of_other_formulas": [{"formula": "ZnF2", "space_group": "P4_2/mnm", "share_of_atoms": 0.5, "formation_energy_eV_per_atom": -2.591, "structure_is_from": "the Materials Project"}, {"formula": "NaYF4", "space_group": "P3", "share_of_atoms": 0.5, "formation_energy_eV_per_atom": -4.011, "structure_is_from": "the Materials Project"}], "energy_above_that_mixture_meV_per_atom": 52}, "structure": {"cell": {"a": 5.319, "c": 10.403}, "sites": [["Na", "2a", 0, 0, 0], ["Y", "2b", 0, 0, 0.5], ["Zn", "4d", 0, 0.5, 0.25], ["F", "16k", 0.1838, 0.2987, 0.6238]], "relaxed_in": "r²SCAN", "before_relaxation": {"source": "a calculated one, made by putting other elements into a structure from the Materials Project or the Crystallography Open Database and relaxing it with the learned potential PET-OMat", "space_group": "I422", "cell": {"a": 5.447, "c": 10.541}, "sites": [["Na", "2a", 0, 0, 0], ["Y", "2b", 0, 0, 0.5], ["Zn", "4d", 0, 0.5, 0.25], ["F", "16k", 0.1773, 0.2982, 0.6226]]}}, "notes_on_the_results": {"notes": ["Through its 8 F, Na shares edges with 4 Y and 8 Zn. Through its 8 F, Y shares edges with 4 Na and 8 Zn. Through its 8 F, Zn shares edges with 4 Na, 4 Y and 4 Zn.", "No moments survive from a start with parallel spins.", "The band gap is indirect, from the zone-boundary point k = (0.5, 0.5, 0) to Γ. The least direct gap lies at Γ. Here k is in the reciprocal axes of the conventional cell."]}, "run_times": {"relaxation_and_ground_state": ["The learned potential PET-MAD, first guess at the structure, which DFT may not use (12 atoms): 18 s on 4 vCPUs (AMD EPYC).", "r²SCAN single point, 2 runs (12 atoms): 7 s (75 k-points, spin-polarised) and 12 s (245 k-points) on 4 vCPUs.", "r²SCAN relaxation (12 atoms, 75 k-points, 5 steps): 13 s on 4 vCPUs (Intel Xeon Platinum 8488C).", "r²SCAN single point with band energies, 2 runs (12 atoms, 75 k-points): 5 s (bands at 17 k-points) and 17 s (bands at 62 k-points) on 4 vCPUs (Intel Xeon).", "Together these used 4.8 vCPU-minutes."]}}